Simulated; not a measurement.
{"formula": "BaIr4In2Sn4", "space_group": "I-42m", "property": "relaxed structure and formation energy", "method": {"name": "r²SCAN", "program": "our DFT code", "known_error": "On alloys and other crystals with few anions or none in our tests, it missed measured formation enthalpies by 0.05 eV per atom and volumes by 1.5% on average. Its competing phases and elements may have used any of our builds. Put on one zero, their energies agreed within 0.13 meV per atom in nine of ten, but about one magnetic run in fifty ended in another state."}, "notes": ["A learned potential took the relaxation's first steps, and DFT finished it. No distortion of lower symmetry was looked for, except any that an order of spins or orbitals brings, so the crystal may be unstable against one.", "The values with spin–orbit coupling rest on a further run, with no atom moved. All the others leave it out. In our tests on six compounds, our DFT code and VASP differed by 0.01 eV per atom on average in the coupling's effect on the formation energy. The states at the Fermi level that it has with the coupling are averaged over about 0.1 eV.", "The hull is built from a list of measured and predicted phases of these elements, in the same method. Most of those were relaxed by a learned potential and then loosely by DFT, which in a few left the potential's cell as it was.", "In our tests the cohesive energies of 22 transition metals missed by 0.4 eV per atom on average, and a compound carries its elements' errors in proportion.", "The formation energy is relative to bcc Ba, fcc Ir, tetragonal In and grey Sn.", "Our list of phases has no other structure of this formula, so none was compared.", "In an intermetallic compound, boride, carbide or silicide of a transition metal, the gap in r²SCAN can be too wide as well as too narrow.", "With spin–orbit coupling a gap in r²SCAN is usually too narrow, so it needn't be nearer the real one than the gap without."], "caution": "Some of these results are doubtful; see the notes after them.", "values": {"formation_energy_eV_per_atom": -0.468, "energy_above_hull_meV_per_atom": 0, "cohesive_energy_eV_per_atom": 4.87, "band_gap_eV": 0.24, "gap_is_direct": false, "least_direct_gap_eV": 0.41, "density_g_per_cm3": 10.93, "volume_Å3_per_atom": 22.24, "magnetic_order": "none", "formation_energy_with_spin_orbit_eV_per_atom": -0.448, "band_gap_with_spin_orbit_eV": 0.0, "states_at_fermi_level_with_spin_orbit_per_eV_per_atom": 0.03, "dimensions_of_bonding": 3, "is_polar": false, "nearest_neighbours_Å": {"Ir–Sn": 2.58, "Ir–In": 2.8, "Ba–Sn": 3.44}, "neighbours": {"Ba": "8 Sn (4 at 3.44 and 4 at 3.73 Å), 4 Ir at 3.50 Å and 4 In at 3.57 Å", "Ir": "4 Sn (1 at 2.58, 2 at 2.69 and 1 at 2.75 Å), 2 In at 2.80 Å, 2 Ir at 2.88 Å and 1 Ba at 3.50 Å [1 more Ir at 3.30 Å]", "In": "4 Ir at 2.80 Å, 4 Sn at 3.23 Å and 2 Ba at 3.57 Å", "Sn": "4 Ir (1 at 2.58, 2 at 2.69 and 1 at 2.75 Å), 2 In at 3.23 Å, 2 Ba at 3.44 and 3.73 Å and 1 Sn at 3.67 Å"}, "lowest_mixture_of_other_formulas": [{"formula": "Ba2Ir4Sn5", "space_group": "Cmcm", "share_of_atoms": 0.5, "formation_energy_eV_per_atom": -0.516, "structure_is_by_analogy": true}, {"formula": "Ir3In3Sn4", "space_group": "Im-3m", "share_of_atoms": 0.341, "formation_energy_eV_per_atom": -0.346, "structure_is_from": "our own calculations"}, {"formula": "IrIn2", "space_group": "Fm-3m", "share_of_atoms": 0.119, "formation_energy_eV_per_atom": -0.282, "structure_is_from": "Alexandria"}, {"formula": "Ir", "share_of_atoms": 0.04}], "energy_above_that_mixture_meV_per_atom": -58}, "structure": {"cell": {"a": 7.13, "c": 9.623}, "sites": [["Ba", "2a", 0, 0, 0], ["Ir", "8i", 0.1635, 0.1635, 0.4125], ["In", "4c", 0, 0.5, 0], ["Sn", "8i", 0.1822, 0.1822, 0.698]], "relaxed_in": "r²SCAN", "before_relaxation": {"source": "a calculated one, made by putting other elements into a structure from the Materials Project or the Crystallography Open Database and relaxing it with the learned potential PET-OMat", "space_group": "I-42m", "cell": {"a": 7.219, "c": 9.675}, "sites": [["Ba", "2a", 0, 0, 0], ["Ir", "8i", 0.167, 0.167, 0.4135], ["In", "4c", 0, 0.5, 0], ["Sn", "8i", 0.1812, 0.1812, 0.6973]]}}, "notes_on_the_results": {"notes": ["With a gap as narrow as this crystal's, r²SCAN can put the wrong valley lowest, as it does in Ge.", "No moments survive from a start with parallel spins.", "The band gap is indirect, from a point near k = (0.28, 0, 0.34) to Γ. The least direct gap lies at a point near k = (0.3, 0, 0.25). Here k is in the reciprocal axes of the conventional cell.", "With spin–orbit coupling any gap is at most 0.04 eV."]}, "run_times": {"relaxation_and_ground_state": ["The learned potential PET-MAD, first guess at the structure, which DFT may not use (11 atoms): 13 s on 4 vCPUs (AMD EPYC).", "Our DFT code, r²SCAN single point, 6 runs (11 atoms): from 10 s (75 k-points, light settings) to 21 s (192 k-points) on 4 vCPUs (AMD EPYC), summing to 99 s.", "Our DFT code, r²SCAN relaxation (11 atoms, 75 k-points, 6 steps): 22 s on 4 vCPUs (AMD EPYC).", "Our DFT code, r²SCAN single point with band energies, 4 runs (11 atoms, 5×5×5 k-mesh): from 25 s (bands at 30 k-points) to 37 s (bands at 56 k-points) on 4 vCPUs (AMD EPYC), summing to 2.0 min.", "Our DFT code, r²SCAN+SOC single point with band energies (11 atoms, 75 k-points, bands at 11 k-points): 14 s on 16 vCPUs (AMD EPYC).", "Our DFT code, r²SCAN+SOC single point with density of states (11 atoms, 75 k-points, 600-point k-mesh for the density of states): 88 s on 16 vCPUs (AMD EPYC).", "Together these used 44 vCPU-minutes."]}}